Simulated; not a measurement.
{"formula": "Ba4BiAsI2", "space_group": "P2/m", "property": "relaxed structure and formation energy", "method": {"name": "r²SCAN+rVV10", "program": "our DFT code"}, "notes": ["A learned potential took the relaxation's first steps, and DFT finished it. No distortion of lower symmetry was looked for, except any that an order of spins or orbitals brings, so the crystal may be unstable against one.", "The values with spin–orbit coupling rest on a further run, with no atom moved. All the others leave it out. In our tests on six compounds, our DFT code and VASP differed by 0.01 eV per atom on average in the coupling's effect on the formation energy.", "The hull is built from a list of measured and predicted phases of these elements, in the same method. Most of those were relaxed by a learned potential and then loosely by DFT, which in a few left the potential's cell as it was.", "Without spin–orbit coupling, which lowers free atoms of Tl, Pb, Bi and Po, the cohesive energy is too high.", "A label such as Ba1 counts that element's sites, in the structure's order.", "The formation energy is relative to bcc Ba, rhombohedral Bi, grey As and solid I₂.", "Our list of phases has no other structure of this formula, so none was compared.", "Its two gaps alone don't show whether spin–orbit coupling has inverted the bands.", "Without spin–orbit coupling, the gap in r²SCAN+rVV10 of a compound of Pb, Bi or Po can be far wider than the real one, as it is in PbTe and Bi₂Te₃.", "With spin–orbit coupling a gap in r²SCAN+rVV10 is usually too narrow, unless the bands are inverted, so it needn't be nearer the real one than the gap without."], "values": {"formation_energy_eV_per_atom": -1.657, "energy_above_hull_meV_per_atom": 11, "cohesive_energy_eV_per_atom": 3.83, "band_gap_eV": 0.99, "gap_is_direct": true, "least_direct_gap_eV": 0.99, "density_g_per_cm3": 5.16, "volume_Å3_per_atom": 43.74, "magnetic_order": "none", "formation_energy_with_spin_orbit_eV_per_atom": -1.647, "band_gap_with_spin_orbit_eV": 0.69, "least_direct_gap_with_spin_orbit_eV": 0.69, "dimensions_of_bonding": 3, "is_polar": false, "nearest_neighbours_Å": {"Ba–As": 3.28, "Ba–Bi": 3.41, "Ba–I": 3.65}, "neighbours": {"Ba1": "2 As at 3.31 Å, 1 Bi at 3.43 Å and 3 I (1 at 3.65 and 2 at 3.76 Å)", "Ba2": "1 As at 3.28 Å, 2 Bi at 3.41 Å and 3 I (2 at 3.65 and 1 at 3.78 Å) [BaAsI₃, with angles of 84, 85, 92 and 175°]", "Bi": "6 Ba (4 at 3.41 and 2 at 3.43 Å) [octahedron, angles 83 to 97°]", "As": "6 Ba (2 at 3.28 and 4 at 3.31 Å)", "I1": "6 Ba (4 at 3.76 and 2 at 3.78 Å)", "I2": "6 Ba at 3.65 Å"}, "lowest_mixture_of_other_formulas": [{"formula": "Ba2AsI", "space_group": "R-3m", "share_of_atoms": 0.5, "formation_energy_eV_per_atom": -1.756, "structure_is_by_analogy": true}, {"formula": "Ba2BiI", "space_group": "R-3m", "share_of_atoms": 0.5, "formation_energy_eV_per_atom": -1.581, "structure_is_from": "OQMD"}], "energy_above_that_mixture_meV_per_atom": 11}, "structure": {"cell": {"a": 8.599, "b": 4.952, "c": 8.703, "beta": 109.23}, "sites": [["Ba", "2m", 0.2737, 0, 0.7894], ["Ba", "2n", 0.251, 0.5, 0.2159], ["Bi", "1a", 0, 0, 0], ["As", "1e", 0.5, 0.5, 0], ["I", "1f", 0, 0.5, 0.5], ["I", "1g", 0.5, 0, 0.5]], "relaxed_in": "r²SCAN+rVV10", "before_relaxation": {"source": "a calculated one from the Alexandria database", "space_group": "P2/m", "cell": {"a": 8.711, "b": 4.99, "c": 8.898, "beta": 108.96}, "sites": [["Ba", "2m", 0.2749, 0, 0.7921], ["Ba", "2n", 0.2514, 0.5, 0.2137], ["Bi", "1a", 0, 0, 0], ["As", "1e", 0.5, 0.5, 0], ["I", "1f", 0, 0.5, 0.5], ["I", "1g", 0.5, 0, 0.5]]}}, "notes_on_the_results": {"notes": ["Through its 2 As and 3 I, Ba1 shares edges with 8 Ba, and corners with 9 Ba (Ba–As/I–Ba 86 to 180°). Through its 1 As and 3 I, Ba2 shares edges with 5 Ba, and corners with 10 Ba (Ba–As/I–Ba 85 to 180°). That count leaves out Bi.", "No moments survive from a start with parallel spins.", "The band gap is direct, at Γ."], "on_the_method": {"known_error": "On compounds with a large volume per atom in our tests, it missed measured formation enthalpies by 0.06 eV per atom and volumes by 1.7% on average. Its competing phases and elements may have used any of our builds. Put on one zero, their energies agreed within 0.13 meV per atom in nine of ten, but about one magnetic run in fifty ended in another state."}}, "run_times": {"relaxation_and_ground_state": ["The learned potential PET-MAD, first guess at the structure, which DFT may not use (8 atoms): 11 s on 4 vCPUs (AMD EPYC).", "Our DFT code, r²SCAN+rVV10 single point, 2 runs (8 atoms, 32 k-points): 14 s and 21 s (spin-polarised) on 4 vCPUs (Intel Xeon).", "Our DFT code, r²SCAN+rVV10 relaxation, 3 runs (8 atoms): from 9 s (120 k-points, 2 steps) to 15 s (32 k-points, 6 steps) on 16 vCPUs (Intel Xeon), summing to 35 s.", "Our DFT code, r²SCAN+rVV10 single point with band energies (8 atoms, 60 k-points, bands at 136 k-points): 18 s on 16 vCPUs (Intel Xeon).", "Our DFT code, r²SCAN+rVV10 single point with band energies (8 atoms, 60 k-points, bands at 19 k-points): 23 s on 4 vCPUs (Intel Xeon).", "Our DFT code, r²SCAN+rVV10+SOC single point with band energies, 2 runs (8 atoms, 32 k-points): 8 s (bands at 12 k-points) and 18 s (with a search for the band edges over many further k-points) on 16 vCPUs.", "Together these used 26 vCPU-minutes."]}}